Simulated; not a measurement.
{"series": "infrared bands: dissociative adsorption, as the cover of the other sites changes (reaction: Ge₂H₆(g) → Ge₂H₅* + H*; crystal: Si; face: (001)-2×1; at the two atoms of one dimer (bare Si and bare Ge))", "what_changes": "the cover of the other sites", "about": "These values are gathered from the members' own records, and the series may have further members that aren't given here. A pair of members is compared in the methods that have both. The methods disagree on it if two put it in opposite orders, each by more than any stated margin, and it's otherwise too close to tell if one is within that margin. Signs are counted likewise. A percentage is null where the mean size is within the margin. Agreement between methods doesn't show that they're right.", "quantities": [{"quantity": "the harmonic wavenumber of the mean A–H stretch of AH, after the step, in cm⁻¹", "methods_and_checks": ["Plane-wave PAW DFT on slabs in VASP 6.6.1, with each method's force constants at its own minimum, for the atoms around the named group alone. In the quantity's name, M stands for an added group's central atom, A for one of the face's own atoms other than C, N, O or a chalcogen, and Hal for a halogen. A mean is over r²SCAN+rVV10's modes of that motion, by our code's assignment, whatever their phase or intensity, so neither it nor a highest mode need be where a member's band peaks. The other methods' modes are matched to those. Anharmonicity, which these values lack, lowers a stretch of H by about 4%, or more if it's hydrogen-bonded. Against 31 measured bands of groups on semiconductors, r²SCAN+rVV10's wavenumbers (with anharmonicity for stretches of H, and otherwise harmonic) are a median 0.6% off, or 12 cm⁻¹, with 12 too high. 30 are within 6%, and the worst is 7% off. Of 23 differences of 20 cm⁻¹ or more between like bands, 23 have the right sign, and their median error is 30%. That passed our marks, which were a median of 2.5%, nine in ten within 6%, four signs in five, and differences to 50%."], "members": [{"member": "H", "note": "Here it's the mean Si–H stretch of SiH on Ge and two Si.", "r²SCAN+rVV10": 2158.0, "rev-vdW-DF2": 2078.0, "PBEsol": 2093.0}, {"member": "none", "note": "Here it's the mean Si–H stretch of SiH on Ge and two Si.", "r²SCAN+rVV10": 2155.0, "rev-vdW-DF2": 2076.0, "PBEsol": 2086.0}], "agreement": {"margin": 10.0, "all methods": {"on_each_member's_sign": {"agree": 2, "disagree": 0}, "on_each_pair's_order": {"agree": 0, "disagree": 0, "too_close_to_tell": 1}}, "rev-vdW-DF2 against r²SCAN+rVV10": {"on_each_member's_sign": {"agree": 2, "disagree": 0}, "on_each_pair's_order": {"agree": 0, "disagree": 0, "too_close_to_tell": 1}, "mean_difference": -79.5, "mean_absolute_difference_as_percent_of_the_mean_size": 3.7, "mean_absolute_difference_in_changes_between_members_as_percent_of_their_mean_size": null}, "PBEsol against r²SCAN+rVV10": {"on_each_member's_sign": {"agree": 2, "disagree": 0}, "on_each_pair's_order": {"agree": 0, "disagree": 0, "too_close_to_tell": 1}, "mean_difference": -67.0, "mean_absolute_difference_as_percent_of_the_mean_size": 3.1, "mean_absolute_difference_in_changes_between_members_as_percent_of_their_mean_size": null}}}, {"quantity": "the harmonic wavenumber of the mean M–H stretch of MH₂, after the step, in cm⁻¹", "methods_and_checks": ["Plane-wave PAW DFT on slabs in VASP 6.6.1, with each method's force constants at its own minimum, for the atoms around the named group alone. In the quantity's name, M stands for an added group's central atom, A for one of the face's own atoms other than C, N, O or a chalcogen, and Hal for a halogen. A mean is over r²SCAN+rVV10's modes of that motion, by our code's assignment, whatever their phase or intensity, so neither it nor a highest mode need be where a member's band peaks. The other methods' modes are matched to those. Anharmonicity, which these values lack, lowers a stretch of H by about 4%, or more if it's hydrogen-bonded. Against 31 measured bands of groups on semiconductors, r²SCAN+rVV10's wavenumbers (with anharmonicity for stretches of H, and otherwise harmonic) are a median 0.6% off, or 12 cm⁻¹, with 12 too high. 30 are within 6%, and the worst is 7% off. Of 23 differences of 20 cm⁻¹ or more between like bands, 23 have the right sign, and their median error is 30%. That passed our marks, which were a median of 2.5%, nine in ten within 6%, four signs in five, and differences to 50%."], "members": [{"member": "H", "note": "Here it's the mean Ge–H stretch of GeH₂ on two Ge.", "r²SCAN+rVV10": 2109.0, "rev-vdW-DF2": 2024.0, "PBEsol": 2053.0}, {"member": "none", "note": "Here it mixes the Ge–H stretch of GeH₂ on Ge (50%) and the Ge–H stretch of GeH₂ on two Ge (50%).", "r²SCAN+rVV10": 2113.0, "rev-vdW-DF2": 2018.0, "PBEsol": 2031.0}], "agreement": {"margin": 10.0, "all methods": {"on_each_member's_sign": {"agree": 2, "disagree": 0}, "on_each_pair's_order": {"agree": 0, "disagree": 0, "too_close_to_tell": 1}}, "rev-vdW-DF2 against r²SCAN+rVV10": {"on_each_member's_sign": {"agree": 2, "disagree": 0}, "on_each_pair's_order": {"agree": 0, "disagree": 0, "too_close_to_tell": 1}, "mean_difference": -90.0, "mean_absolute_difference_as_percent_of_the_mean_size": 4.3, "mean_absolute_difference_in_changes_between_members_as_percent_of_their_mean_size": null}, "PBEsol against r²SCAN+rVV10": {"on_each_member's_sign": {"agree": 2, "disagree": 0}, "on_each_pair's_order": {"agree": 0, "disagree": 0, "too_close_to_tell": 1}, "mean_difference": -69.0, "mean_absolute_difference_as_percent_of_the_mean_size": 3.3, "mean_absolute_difference_in_changes_between_members_as_percent_of_their_mean_size": null}}}, {"quantity": "the harmonic wavenumber of the mean scissor of MH₂, after the step, in cm⁻¹", "methods_and_checks": ["Plane-wave PAW DFT on slabs in VASP 6.6.1, with each method's force constants at its own minimum, for the atoms around the named group alone. In the quantity's name, M stands for an added group's central atom, A for one of the face's own atoms other than C, N, O or a chalcogen, and Hal for a halogen. A mean is over r²SCAN+rVV10's modes of that motion, by our code's assignment, whatever their phase or intensity, so neither it nor a highest mode need be where a member's band peaks. The other methods' modes are matched to those. Anharmonicity, which these values lack, lowers a stretch of H by about 4%, or more if it's hydrogen-bonded. Against 31 measured bands of groups on semiconductors, r²SCAN+rVV10's wavenumbers (with anharmonicity for stretches of H, and otherwise harmonic) are a median 0.6% off, or 12 cm⁻¹, with 12 too high. 30 are within 6%, and the worst is 7% off. Of 23 differences of 20 cm⁻¹ or more between like bands, 23 have the right sign, and their median error is 30%. That passed our marks, which were a median of 2.5%, nine in ten within 6%, four signs in five, and differences to 50%."], "members": [{"member": "H", "note": "Here it's the mean scissor of GeH₂ on two Ge.", "r²SCAN+rVV10": 859.0, "rev-vdW-DF2": 828.0, "PBEsol": 822.0}, {"member": "none", "note": "Here it mixes the scissor of GeH₂ on two Ge (51%) and the scissor of GeH₂ on Ge (49%).", "r²SCAN+rVV10": 840.0, "rev-vdW-DF2": 810.0, "PBEsol": 805.0}], "agreement": {"margin": 10.0, "all methods": {"on_each_member's_sign": {"agree": 2, "disagree": 0}, "on_each_pair's_order": {"agree": 1, "disagree": 0}}, "rev-vdW-DF2 against r²SCAN+rVV10": {"on_each_member's_sign": {"agree": 2, "disagree": 0}, "on_each_pair's_order": {"agree": 1, "disagree": 0}, "mean_difference": -30.5, "mean_absolute_difference_as_percent_of_the_mean_size": 3.6, "mean_absolute_difference_in_changes_between_members_as_percent_of_their_mean_size": 5.3}, "PBEsol against r²SCAN+rVV10": {"on_each_member's_sign": {"agree": 2, "disagree": 0}, "on_each_pair's_order": {"agree": 1, "disagree": 0}, "mean_difference": -36.0, "mean_absolute_difference_as_percent_of_the_mean_size": 4.2, "mean_absolute_difference_in_changes_between_members_as_percent_of_their_mean_size": 10.5}}}]}